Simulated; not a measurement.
{"film": "amorphous GeO₂", "guest": "Zr", "method": "Plane-wave PAW DFT in our DFT code, at Γ, in fixed periodic cells with one added atom of the guest. Many starts were proposed by a learned potential, and r²SCAN found every structure here, with a cutoff of 330 eV, coarse grids and a held total spin. Energies are single points at those structures, with a free spin and the program's search for lower electronic states, in r²SCAN, r²SCAN+rVV10 and PBEsol at 570 eV, and in HSE06 and DD-PBE0 at 510 eV. (The cutoffs are smooth, and the program's warnings quote their upper ends, 10% higher.) Another method may prefer another site, spin or path than r²SCAN's. DD-PBE0 is PBE0 with 1/ε∞ of exact exchange, here 0.4. A full shell with a wide gap was tested for a magnetic state only in r²SCAN. There is no spin–orbit coupling, and no thermal or zero-point term. A cell's highest filled and lowest empty Kohn–Sham levels are given where they lie at the guest, shifted for its images, which can put them outside the gap.", "cells": "The film is modelled by 6 periodic cells, with no surface, which were chosen from 11 for a low energy and a wide gap. First the learned potential PET-MAD-S 1.6 quenched them from the melt at a median rate of about 60 K/ps, with springs to keep hot anions from pairing. r²SCAN, in an earlier build of our DFT code, then aged each by keeping whichever of over 100 local disturbances lowered it, and r²SCAN+rVV10 relaxed it to zero stress. This record uses 2 of them.", "check_against_measurements": "We found no measured energy of solution or charge level to check these against. Ten ions' bonds in silica, two silicate glasses and As₂Se₃ were a mean of 3.7% from those in X-ray absorption, and mostly too long, which missed our mark of 3%. The measured ions have compensating charges nearby, which these lack, and six are in a glass of another composition.", "known_errors": "Cells scatter by a median 0.14 eV, and in 10 trials another seed's first search moved the stablest energy by a mean of 0.15 eV (each about 6% of a typical one), and at worst by 0.65 eV. In cells four times as large, 9 energies at charge +1 moved by a mean of 0.02 eV (about 1%), 16 at +2 by 0.10 eV (2%), and 10 at higher charges by 0.25 eV (5%), and at worst by 0.53 eV. About a tenth of charged sites have a potential that is centred away from the guest, and can be further off. VASP's r²SCAN, at the same structures, differed from 21 energies of solution by a mean of 0.04 eV (1.5%). A search twice as hard found a site over 0.1 eV lower for 16 of 81 charges, and ended that much higher for 3. Real films have rarer and deeper sites, and other defects, than a few small cells do, and their density may differ.", "film_alone": {"atoms_in_a_cell": {"Ge": 36, "O": 72}, "density_g_per_cm3": 3.45, "r²SCAN_permittivity_at_Γ_as_a_median_of_three_cells": {"static": 5.12, "optical": 2.5}, "gap_at_Γ_eV": {"r²SCAN": 4.08, "r²SCAN+rVV10": 4.04, "PBEsol": 3.39, "HSE06": 5.33, "DD-PBE0": 7.73}}, "definitions": "An energy of solution is that of moving one atom from its own crystal (hcp Zr, relaxed in each semilocal method on a dense mesh), or from the vacuum, to the lowest site found in a cell. Any electrons go to or from the middle of that method's gap. A real contact sets another Fermi level, and each eV higher adds the charge × 1 eV, so a negative energy needn't mean that the metal dissolves. A charge is the whole cell's, and needn't be the guest's oxidation state. Its images are corrected by Kumagai and Oba's scheme. Charges from 0 to +3 were tried. A learned potential relaxed over 100 starts in a cell, in its voids and its bonds, and at each charge r²SCAN relaxed the lowest few and some others. The guest replaces no atom, so a slow reaction with the film could end lower. A charge has values only if r²SCAN leaves no loose electron, hole or spin in the film in at least half of the cells, though the film's own bonds may take up or give a pair of electrons. A level under 0 or over the gap lies in a band. Two of the film's atoms count as bonded up to 0.33 Å over their covalent radii's sum, unless both are Si, Ge, B or P and they share two or more N, O or C neighbours. A bond is listed as broken or made only if their distance also changes by over 0.5 Å, and a metal's contacts with metals, Si or Ge aren't listed.", "stablest_charge_at_mid-gap": {"r²SCAN": "+2", "r²SCAN+rVV10": "+2", "PBEsol": "+2", "HSE06": "+2", "DD-PBE0": "+2"}, "its_mean_energy_of_solution_eV": {"from_its_crystal": {"r²SCAN": -5.67, "r²SCAN+rVV10": -5.78, "PBEsol": -5.56}, "from_the_free_atom": {"r²SCAN": -11.34, "r²SCAN+rVV10": -11.74, "PBEsol": -12.35, "HSE06": -11.64, "DD-PBE0": -11.79}}, "references'_moments_μB": {"the_free_atom": 4.0}, "mean_charge_levels_over_the_valence_edge_eV": {"r²SCAN": {"+3/+2": -0.34, "+2/0": 2.31}, "r²SCAN+rVV10": {"+3/+2": -0.32, "+2/0": 2.29}, "PBEsol": {"+3/+2": -0.59, "+2/0": 2.01}, "HSE06": {"+3/+2": 0.44, "+2/0": 3.24}, "DD-PBE0": {"+3/+2": 1.85, "+2/0": 4.67}}, "methods_agree_on": {"the_stablest_charge": true, "the_sign_from_its_crystal": true, "the_sign_from_the_free_atom": true}, "by_charge": {"0": {"mean_from_its_crystal_eV": {"r²SCAN": -5.14, "r²SCAN+rVV10": -5.23, "PBEsol": -4.93}, "mean_from_the_free_atom_eV": {"r²SCAN": -10.81, "r²SCAN+rVV10": -11.18, "PBEsol": -11.71, "HSE06": -10.49, "DD-PBE0": -10.19}, "r²SCAN_lowest_sites": {"cell 1": {"from_its_crystal_eV": -5.12, "film's_bonds_changed": {"broken": {"Ge–O": 3}}, "neighbours_Å": "O 1.91, O 1.98, O 2.02, O 2.18, O 2.21", "guest's_Bader_charge_e": 2.67, "cell's_moment_μB": 0, "highest_filled_level": {"over_the_film's_valence_edge_eV": 1.46, "share_on_the_guest": 0.01}, "atoms_within_3.6_Å_of_the_guest_xyz": "O -1.72 -0.16 -0.81; O 1.11 1.53 -0.58; O 1.03 -1.49 -0.90; O -0.92 0.95 1.73; O -0.07 -1.45 1.67; O -0.37 0.16 -2.97; Ge -2.11 -0.37 -2.58; Ge -1.35 -0.65 3.00; Ge 0.70 -2.48 -2.27; Ge -0.10 -3.19 1.42; O -1.11 -2.43 -2.39"}, "cell 2": {"from_its_crystal_eV": -5.16, "film's_bonds_changed": {"broken": {"Ge–O": 3}}, "neighbours_Å": "O 1.97, O 1.98, O 1.98, O 2.16, O 2.17, O 2.42", "guest's_Bader_charge_e": 2.69, "cell's_moment_μB": 0, "atoms_within_3.6_Å_of_the_guest_xyz": "O 1.96 -0.15 0.21; O -0.94 1.63 0.60; O 0.00 0.43 -1.93; O -1.86 -1.08 -0.17; O -0.33 -1.10 1.84; O 0.33 -2.37 -0.34; Ge -1.15 -2.62 0.91; O 1.54 2.06 2.09; Ge 0.97 -0.28 -3.16; Ge -1.88 2.07 1.97; Ge 3.08 -0.77 1.37; Ge -2.59 -1.64 -1.68; Ge 0.77 -1.64 3.11"}}}, "+1": {"mean_from_its_crystal_eV": {"r²SCAN": -4.87, "r²SCAN+rVV10": -4.97, "PBEsol": -4.68}, "mean_from_the_free_atom_eV": {"r²SCAN": -10.54, "r²SCAN+rVV10": -10.93, "PBEsol": -11.47, "HSE06": -10.44, "DD-PBE0": -10.29}, "r²SCAN_lowest_sites": {"cell 1": {"from_its_crystal_eV": -4.74, "charge_correction_in_that_eV": 0.36, "film's_bonds_changed": {"broken": {"Ge–O": 3}}, "neighbours_Å": "O 1.96, O 1.97, O 1.99, O 2.32, O 2.34, O 2.37", "guest's_Bader_charge_e": 2.67, "cell's_moment_μB": 1.0, "guest's_Hirshfeld_moment_μB": 0.01, "highest_filled_level": {"over_the_film's_valence_edge_eV": 0.42, "share_on_the_guest": 0.01}, "lowest_empty_level": {"over_the_film's_valence_edge_eV": 2.01, "share_on_the_guest": 0.0}, "atoms_within_3.6_Å_of_the_guest_xyz": "O -1.91 -0.27 -0.36; O 1.15 1.59 -0.19; O 1.09 -1.52 -0.67; O -0.42 0.36 -2.26; O -0.10 -1.44 1.84; O -0.97 0.94 1.94; Ge -2.22 -0.34 -2.14; Ge -1.28 -0.57 2.96; Ge 0.69 -2.60 -1.97; O -1.11 -2.44 -2.04; Ge 1.77 2.75 -1.31"}, "cell 2": {"from_its_crystal_eV": -5.0, "charge_correction_in_that_eV": 0.34, "film's_bonds_changed": {"broken": {"Ge–O": 2}}, "neighbours_Å": "O 1.93, O 1.99, O 2.09, O 2.24, O 2.34, O 2.36, O 2.56", "guest's_Bader_charge_e": 2.69, "cell's_moment_μB": 1.0, "guest's_Hirshfeld_moment_μB": 0.02, "highest_filled_level": {"over_the_film's_valence_edge_eV": 1.74, "share_on_the_guest": 0.01}, "atoms_within_3.6_Å_of_the_guest_xyz": "O 0.29 -1.90 0.23; O 0.70 0.29 -1.83; O -1.87 -0.15 -0.92; O 1.88 1.15 0.39; O -0.34 2.20 0.70; O -1.80 -0.38 1.48; O 0.58 -0.13 2.50; Ge -0.99 -0.94 2.93; Ge 1.35 2.99 0.37; Ge -0.72 -3.12 1.02; Ge -2.92 1.21 -1.19; Ge -3.10 -1.34 0.48; Ge 3.49 0.43 0.11; Ge -1.89 2.72 1.40"}}}, "+2": {"mean_from_its_crystal_eV": {"r²SCAN": -5.67, "r²SCAN+rVV10": -5.78, "PBEsol": -5.56}, "mean_from_the_free_atom_eV": {"r²SCAN": -11.34, "r²SCAN+rVV10": -11.74, "PBEsol": -12.35, "HSE06": -11.64, "DD-PBE0": -11.79}, "r²SCAN_lowest_sites": {"cell 1": {"from_its_crystal_eV": -5.54, "charge_correction_in_that_eV": 1.16, "film's_bonds_changed": {"broken": {"Ge–O": 2}}, "neighbours_Å": "O 1.88, O 1.98, O 2.10, O 2.32, O 2.38, O 2.48", "guest's_Bader_charge_e": 2.66, "cell's_moment_μB": 0, "highest_filled_level": {"over_the_film's_valence_edge_eV": -0.63, "share_on_the_guest": 0.01}, "atoms_within_3.6_Å_of_the_guest_xyz": "O 1.55 0.95 0.46; O -1.38 0.96 -1.04; O 0.79 -1.73 -0.89; O -1.41 0.76 1.68; O 0.03 -1.21 2.05; O 0.77 0.39 -2.32; Ge -0.90 -0.13 3.16; Ge -1.68 0.81 -2.75; Ge 0.88 -1.45 -2.89; Ge 2.48 2.41 0.03; O -1.28 -0.92 -3.11"}, "cell 2": {"from_its_crystal_eV": -5.81, "charge_correction_in_that_eV": 1.25, "film's_bonds_changed": {"broken": {"Ge–O": 2}, "made": {"Ge–O": 1}}, "neighbours_Å": "O 1.93, O 1.93, O 2.15, O 2.26, O 2.36, O 2.47, O 2.62", "guest's_Bader_charge_e": 2.69, "cell's_moment_μB": 0, "atoms_within_3.6_Å_of_the_guest_xyz": "O 0.25 -1.90 0.15; O 0.33 0.28 -1.88; O 1.86 1.05 0.25; O -0.38 2.13 0.67; O -1.71 -0.45 1.56; O -2.30 -0.42 -0.80; O 0.72 -0.26 2.51; Ge -0.82 -1.07 2.95; Ge -2.86 -1.43 0.57; Ge 1.35 2.94 0.37; Ge -0.61 -3.22 0.96; Ge 3.47 0.29 0.07; Ge -3.17 1.11 -1.15; Ge -1.93 2.65 1.39; O 3.24 -1.33 0.62"}}}, "+3": {"mean_from_its_crystal_eV": {"r²SCAN": -3.29, "r²SCAN+rVV10": -3.45, "PBEsol": -3.27}, "mean_from_the_free_atom_eV": {"r²SCAN": -8.96, "r²SCAN+rVV10": -9.4, "PBEsol": -10.05, "HSE06": -9.42, "DD-PBE0": -9.77}, "r²SCAN_lowest_sites": {"cell 1": {"from_its_crystal_eV": -3.4, "charge_correction_in_that_eV": 2.48, "film's_bonds_changed": {"broken": {"Ge–O": 2}, "made": {"Ge–O": 1}}, "neighbours_Å": "O 1.86, O 1.94, O 2.18, O 2.22, O 2.24", "guest's_Bader_charge_e": 2.67, "cell's_moment_μB": 1.0, "guest's_Hirshfeld_moment_μB": 0.02, "highest_filled_level": {"over_the_film's_valence_edge_eV": -1.08, "share_on_the_guest": 0.01}, "lowest_empty_level": {"over_the_film's_valence_edge_eV": 0.47, "share_on_the_guest": 0.02}, "atoms_within_3.6_Å_of_the_guest_xyz": "O 1.63 0.88 0.20; O -1.00 0.96 -1.35; O 0.73 -1.63 -1.24; O -1.38 0.90 1.49; O 0.01 -1.08 1.97; Ge -0.93 0.07 3.03; O 0.92 0.37 -3.14; Ge 0.61 -1.39 -3.11; Ge 2.55 2.33 -0.28; Ge -1.52 0.94 -3.01; O 2.04 -2.65 1.09; Ge 1.58 -3.12 -0.52"}, "cell 2": {"from_its_crystal_eV": -3.19, "charge_correction_in_that_eV": 2.5, "film's_bonds_changed": {"broken": {"Ge–O": 3}, "made": {"Ge–O": 3}}, "neighbours_Å": "O 1.93, O 1.94, O 1.98, O 2.33, O 2.36, O 2.74", "guest's_Bader_charge_e": 2.66, "cell's_moment_μB": 1.0, "guest's_Hirshfeld_moment_μB": 0.01, "lowest_empty_level": {"over_the_film's_valence_edge_eV": -0.09, "share_on_the_guest": 0.01}, "atoms_within_3.6_Å_of_the_guest_xyz": "O 1.48 1.24 -0.11; O -1.62 0.34 -1.00; O -0.86 -0.51 1.70; O 1.01 -0.75 -1.96; O 0.21 -2.34 -0.22; O -1.01 2.37 0.96; Ge 1.44 -2.44 -1.58; Ge -3.26 -0.14 -0.66; Ge 1.87 2.47 -1.32; Ge -2.42 -1.16 2.06; O -2.54 -2.19 -0.99; Ge -1.39 -3.29 -0.15"}}}}, "run_times": ["the guest's starting places, by geometry alone, 2 runs: 11 to 12 s each on 4 vCPUs (AMD EPYC 9755).", "relaxations with a learned potential, and not DFT, 16 runs (109 atoms): 6 to 31 s each on one shared H100.", "relaxations at each charge, in r²SCAN at the searches' cutoff, in our DFT code, 2 runs (109 atoms): 141 to 151 s each on one H100.", "single points in r²SCAN, then r²SCAN+rVV10, then PBEsol, with the search for lower states, in our DFT code, 10 runs (108 to 109 atoms): 54 to 651 s each on 8 vCPUs (AMD EPYC, AMD EPYC 9755).", "single points in HSE06, then DD-PBE0, with the search for lower states, in our DFT code, 2 runs (108 atoms): 15 s each on one H200.", "single points in HSE06, then DD-PBE0, with the search for lower states, in our DFT code, 8 runs (109 atoms): 30 to 44 s each on one H100.", "relaxations of the film with the guest taken out, in r²SCAN at the searches' cutoff, in our DFT code, 2 runs (108 atoms): 1,059 to 1,254 s each on 4 vCPUs (AMD EPYC 9755).", "single points in r²SCAN, with the search for lower states, in our DFT code (108 atoms): 134 s on 8 vCPUs (AMD EPYC 9755).", "the free atom in r²SCAN, in our DFT code (1 atoms): 1,480 s on 8 vCPUs (AMD EPYC 9755).", "the free atom in r²SCAN+rVV10, in our DFT code (1 atoms): 1,393 s on 8 vCPUs (AMD EPYC 9755).", "the free atom in PBEsol, in our DFT code (1 atoms): 1,204 s on 8 vCPUs (AMD EPYC 9755).", "the free atom in HSE06, in our DFT code (1 atoms): 2,988 s on 8 vCPUs (AMD EPYC 9755).", "the free atom in DD-PBE0, in our DFT code (1 atoms): 2,329 s on 8 vCPUs (AMD EPYC 9755).", "the guest's own crystal, relaxed in r²SCAN, in our DFT code (2 atoms): 22 s on 8 vCPUs (AMD EPYC 9755).", "the guest's own crystal, relaxed in r²SCAN+rVV10, in our DFT code (2 atoms): 23 s on 8 vCPUs (AMD EPYC 9755).", "the guest's own crystal, relaxed in PBEsol, in our DFT code (2 atoms): 19 s on 8 vCPUs (AMD EPYC 9755)."]}